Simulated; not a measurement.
{"formula": "La6Co2In", "space_group": "C2/m", "property": "electric field gradients and quadrupole couplings", "method": {"name": "r²SCAN", "program": "dft", "known_error": "In our tests on 74 crystals, 83 quadrupole couplings of various elements lay typically 10% from the measured ones, and within 25% four times in five, though small ones can be far off."}, "notes": ["The gradients are for atoms at rest. Vzz is the tensor's principal value of largest size. A coupling is the size of eQVzz/h, for the isotope's tabulated quadrupole moment Q (Stone, IAEA, INDC(NDS)-0833, 2021). A site's number counts its element's sites in the structure's order.", "Spin–orbit coupling is left out, which can move the gradients at and beside In. In our tests it moved some heavy elements' by next to nothing, and Bi's in Bi₂Se₃ by over half.", "At La1, La2, La3 and Co, a coarser mesh of k-points may change the gradient by up to a quarter, or by 0.04 × 10²¹ V/m² where it is small.", "The remaining notes are on the crystal's structure and ground state.", "r²SCAN puts the magnetic metals Cr, Fe and Co too low in energy beside many of their compounds, so one that has been made can seem unstable, most of all where that element is among its competing phases."], "caution": "Some of these results are doubtful; see the notes after them.", "values": {"sites": {"La1": {"Vzz_1e21_V_per_m2": -11.4, "asymmetry": 0.84, "isotope": "139La", "quadrupole_coupling_size_MHz": 56.9, "highest_NQR_line_MHz": 11.3}, "La2": {"Vzz_1e21_V_per_m2": 17.2, "asymmetry": 0.64, "isotope": "139La", "quadrupole_coupling_size_MHz": 85.8, "highest_NQR_line_MHz": 17.6}, "La3": {"Vzz_1e21_V_per_m2": -7.64, "asymmetry": 1.0, "isotope": "139La", "quadrupole_coupling_size_MHz": 38.0, "highest_NQR_line_MHz": 7.28}, "Co": {"Vzz_1e21_V_per_m2": 10.2, "asymmetry": 0.16, "isotope": "59Co", "quadrupole_coupling_size_MHz": 103, "highest_NQR_line_MHz": 22.1}, "In": {"Vzz_1e21_V_per_m2": 2.64, "asymmetry": 0.51, "Vzz_axis": "along b", "isotope": "115In", "quadrupole_coupling_size_MHz": 49.2, "highest_NQR_line_MHz": 8.02}}}, "structure": {"cell": {"a": 11.223, "b": 4.997, "c": 9.185, "beta": 96.26}, "sites": [["La", "4i", 0.0994, 0, 0.3706], ["La", "4i", 0.2945, 0, 0.8805], ["La", "4i", 0.3978, 0, 0.32], ["Co", "4i", 0.255, 0, 0.6268], ["In", "2a", 0, 0, 0]], "relaxed_in": "r²SCAN", "starting_structure": "a calculated one from the Alexandria database"}, "ground_state": {"method": "r²SCAN", "program": "dft", "energy_above_hull_meV_per_atom": 65, "magnetic_order": "none"}, "notes_on_the_results": {"notes": ["By Löwdin's projections, In's p orbital along the axis of Vzz holds 0.79 electrons, and the two across it 0.78 each on average. These counts move charge from anions to cations, so they compare only between sites with like neighbours, and to about 0.03 electron. In our tests an imbalance of under 0.2 electron followed the gradient poorly.", "Where the asymmetry is near 1, Vzz's sign and axis say little.", "The remaining notes are on the crystal's structure and ground state.", "Another structure of this formula, one built by analogy with a form of Sm₆Co₂In, in space group Immm, lies 22 meV per atom below the crystal."]}, "run_times": {"this_property": ["r²SCAN single point with electric field gradients, 2 runs (9 atoms): 35 s (784 k-points) and 44 s (1,620 k-points) on 16 vCPUs.", "r²SCAN single point (9 atoms, 360 k-points): 26 s on 16 vCPUs (AMD EPYC).", "Together these used 28 vCPU-minutes."]}}